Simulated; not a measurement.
{"formula": "La4Ni3Ga", "space_group": "Pmm2", "property": "Bader charges", "method": {"name": "r²SCAN, with Bader's analysis of the density", "program": "our DFT code", "known_error": "In our tests on over 100 crystals, our DFT code's and VASP's mean charges of an element differed by 0.01 e in the median, and by about 0.3 e at most, in perchlorates, where our DFT code's match a calculation with all the electrons."}, "notes": ["Sites are numbered by element in the order of the structure's list, and are given only where an element's atoms differ by 0.05 e or more.", "A Bader charge is not an oxidation state: in a salt it's usually smaller, and in an alloy it also counts how the atoms share the space.", "Our own script averages the atoms' charges, and gives any maximum of the density on a bond between two like atoms of a non-metal or metalloid to those atoms.", "Electrons between the atoms, as in an electride, count as an atom's unless the density has a maximum there."], "values": {"mean_charges_e": {"La": 1.14, "Ni": -1.17, "Ga": -1.06}, "charges_of_unlike_sites_e": {"La1": 1.16, "La2": 1.16, "La3": 1.1, "La4": 1.16}, "mean_basin_volumes_Å3": {"La": 25.3, "Ni": 22.5, "Ga": 25.1}}, "structure": {"cell": {"a": 3.891, "b": 4.477, "c": 11.124}, "sites": [["La", "1a", 0, 0, 0], ["La", "1b", 0, 0.5, 0.2907], ["La", "1c", 0.5, 0, 0.512], ["La", "1d", 0.5, 0.5, 0.763], ["Ni", "1a", 0, 0, 0.7026], ["Ni", "1b", 0, 0.5, 0.569], ["Ni", "1c", 0.5, 0, 0.1975], ["Ga", "1d", 0.5, 0.5, 0.0778]], "relaxed_in": "r²SCAN", "starting_structure": "a calculated one from the Alexandria database"}, "ground_state": {"method": "r²SCAN", "program": "our DFT code", "energy_above_hull_meV_per_atom": 34, "magnetic_order": "none"}, "notes_on_the_results": {"notes": ["The remaining notes are on the crystal's structure and ground state.", "Started from a learned potential's guess instead, DFT relaxes the crystal into another form, with space group Pmm2 and 23.83 Å³ per atom, which is 12 meV per atom lower, and which the energy above the hull doesn't count."]}, "run_times": {"this_property": ["Our DFT code, r²SCAN single point with Bader charges (8 atoms, 432 k-points): 69 s on 4 vCPUs (AMD EPYC)."]}}